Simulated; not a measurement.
{"formula": "YWO4Br", "space_group": "P-1", "property": "elastic stiffness", "method": {"name": "r²SCAN, from the stresses under strains of about 1% with the atoms relaxed, at 0 K", "program": "dft", "known_error": "In our tests of r²SCAN on semiconductors and insulators without moments, the bulk modulus was typically 6% from the measured one (167 crystals), and the shear modulus 4%, mostly too high (57)."}, "notes": ["The constants are the independent ones, in Voigt's notation, with x along a and y in the plane of a and b.", "The first three moduli are a polycrystal's, as Hill's means of Reuss's and Voigt's bounds, and they give the sound speeds and the Debye temperature. The hydrostatic bulk modulus is a single crystal's, in the limit of zero pressure. The minimum conductivity is Cahill's estimate of what vibrations alone would carry in the same solid fully disordered, at high temperature, and isn't the crystal's.", "An elastically stable crystal can still have unstable vibrations.", "The values leave out spin–orbit coupling.", "The remaining notes are on the crystal's structure and ground state.", "The gap in r²SCAN is typically 20 to 30% too narrow, by our tests."], "values": {"bulk_modulus_GPa": 54.3, "shear_modulus_GPa": 24.9, "young_modulus_GPa": 64.8, "poisson_ratio": 0.3, "elastically_stable": true, "elastic_constants_GPa": {"C11": 90.8, "C12": 20.3, "C13": 37.6, "C22": 128, "C23": 22.9, "C33": 115, "C44": 14.0, "C55": 26.4, "C66": 16.6, "C14": -2.1, "C15": 5.2, "C16": 4.7, "C24": 3.3, "C25": -0.8, "C26": 2.3, "C34": 4.0, "C35": 3.5, "C36": 0.4, "C45": 1.6, "C46": 2.2, "C56": 3.5}, "density_g_per_cm3": 5.51, "hydrostatic_bulk_modulus_GPa": 53.6, "bulk_modulus_bounds_GPa": [53.6, 55.0], "shear_modulus_bounds_GPa": [21.6, 28.3], "universal_anisotropy_index": 1.6, "bulk_over_shear_modulus": 2.18, "young_moduli_along_x_y_z_GPa": [74.2, 120, 95.8], "linear_compressibilities_along_x_y_z_per_TPa": [7.83, 5.73, 5.09], "longitudinal_sound_speed_km_per_s": 3.99, "transverse_sound_speed_km_per_s": 2.13, "mean_sound_speed_km_per_s": 2.38, "debye_temperature_K": 270, "minimum_lattice_thermal_conductivity_W_per_m_K": 0.67}, "structure": {"cell": {"a": 6.967, "b": 7.25, "c": 10.884, "alpha": 102.76, "beta": 108.29, "gamma": 94.81}, "sites": [["Y", "2i", 0.1239, 0.337, 0.2342], ["Y", "2i", 0.1676, 0.1025, 0.7313], ["W", "2i", 0.224, 0.8166, 0.1329], ["W", "2i", 0.2675, 0.5847, 0.6252], ["O", "2i", 0.092, 0.0092, 0.1839], ["O", "2i", 0.1468, 0.6303, 0.1976], ["O", "2i", 0.1579, 0.7791, 0.7025], ["O", "2i", 0.1526, 0.7371, 0.9573], ["O", "2i", 0.1608, 0.5024, 0.4474], ["O", "2i", 0.2284, 0.3946, 0.6966], ["O", "2i", 0.4669, 0.349, 0.3337], ["O", "2i", 0.4919, 0.8885, 0.2038], ["Br", "2i", 0.2364, 0.9894, 0.478], ["Br", "2i", 0.3142, 0.2786, 0.0177]], "relaxed_in": "r²SCAN", "starting_structure": "a calculated one from the Materials Project"}, "ground_state": {"method": "r²SCAN", "program": "dft", "energy_above_hull_meV_per_atom": 0, "magnetic_order": "none"}, "run_times": {"this_property": ["r²SCAN relaxation in a fixed cell for the elastic constants, 13 runs (28 atoms, 48 k-points): from 24 s (4 steps) to 47 s (6 steps) on 16 vCPUs (AMD EPYC), summing to 8.1 min."]}}